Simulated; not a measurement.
{"material": "amorphous In₈₀W₂₀ oxide", "nominal_atomic_percent": {"In": 28.57, "O": 64.29, "W": 7.14}, "how_its_cells_were_made": "The learned potential PET-MAD-S 1.6 cooled 6 melts of about 98 atoms (starting temperature 3100 to 3600 K) at 69 to 210 K/ps, with its pressure corrected to DFT's, to 45% of their starting temperature, and then to 300 K in a few ps. VASP, in r²SCAN+rVV10 without spin, then relaxed each glass's atoms and volume at 0 K. Springs kept the hot anions from pairing. So fast a quench leaves more disorder than a real glass has, and the composition may really crystallise or unmix.", "cell": "Number 6 of 6. One cell's values scatter about the glass's.", "atoms_in_the_cell": {"In": 28, "O": 63, "W": 7}, "structure": {"method": "A learned potential's quench, last relaxed in r²SCAN+rVV10 by our DFT code.", "cubic_cell_side_angstrom": 11.005, "positions_angstrom": {"In": [[0.5, 3.11, 1.13], [1.23, 0.68, 3.42], [0.28, 5.29, 3.49], [6.09, 7.23, 0.48], [1.53, 8.47, 3.11], [8.68, 7.65, 2.34], [3.29, 9.53, 0.47], [2.45, 4.13, 8.89], [10.17, 0.54, 6.67], [3.55, 2.21, 0.38], [8.71, 1.64, 9.88], [10.67, 10.1, 0.95], [7.4, 10.27, 4.45], [4.73, 5.43, 6.08], [2.73, 1.02, 8.53], [3.85, 7.4, 8.48], [7.15, 6.63, 7.91], [0.61, 9.15, 8.35], [10.24, 8.35, 5.39], [3.31, 3.35, 3.32], [2.56, 9.86, 5.94], [8.88, 4.73, 10.95], [5.48, 0.17, 9.91], [1.46, 3.07, 5.87], [0.27, 6.91, 0.11], [7.67, 3.05, 7.2], [5.65, 4.07, 9.42], [9.36, 2.04, 3.83]], "O": [[3.36, 5.53, 7.67], [2.0, 4.48, 4.48], [6.32, 9.15, 10.43], [6.67, 5.59, 5.03], [6.21, 6.12, 9.7], [4.58, 0.36, 0.88], [8.38, 3.55, 5.24], [5.88, 8.98, 4.88], [9.66, 10.73, 10.09], [4.58, 3.48, 5.11], [6.12, 4.49, 7.44], [10.78, 5.22, 1.21], [4.67, 2.04, 9.49], [3.9, 4.32, 10.51], [2.97, 2.68, 7.26], [2.17, 7.13, 1.54], [3.92, 0.22, 6.68], [8.55, 9.2, 0.72], [8.58, 7.07, 6.09], [0.08, 1.7, 5.19], [9.78, 2.86, 0.11], [6.68, 10.62, 2.5], [10.14, 5.69, 9.44], [8.47, 8.08, 9.0], [2.8, 1.61, 4.64], [8.62, 5.06, 7.43], [10.68, 8.14, 1.81], [1.92, 5.83, 10.18], [0.66, 4.11, 7.74], [0.56, 7.14, 4.33], [9.27, 1.95, 7.89], [6.98, 1.26, 0.31], [3.54, 10.37, 9.57], [2.11, 2.02, 1.97], [7.63, 3.48, 9.63], [3.92, 7.57, 10.56], [7.53, 2.22, 2.74], [1.14, 0.08, 7.57], [1.86, 2.4, 10.09], [8.08, 6.42, 0.74], [8.53, 0.71, 5.25], [3.34, 8.99, 4.18], [0.19, 7.1, 7.43], [10.42, 0.68, 2.33], [4.9, 2.65, 2.06], [5.4, 7.32, 7.1], [10.43, 5.12, 5.73], [4.35, 6.51, 4.21], [6.55, 7.62, 2.65], [5.98, 1.84, 6.85], [8.92, 8.98, 3.93], [9.99, 9.53, 7.07], [7.38, 10.96, 9.01], [10.74, 3.35, 3.08], [1.72, 10.13, 1.76], [9.05, 5.84, 3.54], [0.86, 9.94, 4.67], [0.69, 8.81, 10.36], [2.42, 4.53, 1.7], [2.44, 8.56, 7.51], [4.43, 8.61, 1.94], [4.79, 5.83, 1.38], [5.47, 0.95, 4.32]], "W": [[8.4, 5.43, 5.16], [6.25, 1.26, 1.97], [4.63, 1.68, 5.7], [3.16, 5.85, 0.68], [8.11, 9.5, 9.99], [10.48, 5.49, 7.6], [4.98, 8.07, 3.62]]}}, "density": {"method": "The volume that VASP's r²SCAN+rVV10 gave after the learned potential's quench.", "known_error": "It was 4% from the measured density (root mean square) in 45 oxide glasses and dense films.", "g_per_cm3": 6.86}, "thermal_conductivity": {"method": "Calculated by the harmonic theory of Allen and Feldman, in r²SCAN+rVV10 without spin, by our plane-wave PAW DFT code. That relaxed the cell's atoms again at its volume, to 0.003 eV/Å, and found its force constants by perturbation theory, at 500 eV and Γ. They were interpolated to 4×4×4 wavevectors, with the long-ranged forces of the Born charges. A mode's diffusivity sums its couplings to the others by the heat flux, and we gave that sum's delta function a Gaussian's standard deviation of 1 meV, which is four spacings of the lower half of the modes. The modes have Bose–Einstein statistics, and the structure is frozen at every temperature. Anharmonicity, the long free paths of sound waves, any electrons' heat and a film's interfaces are left out.", "known_error": "It usually reads low, and it failed its check on films. For about 55 bulk oxide glasses at room temperature, it gave a median 0.8 of the measured value, and 0.65 to 1.1 for eight in ten. About a quarter of those were measured as diffusivities, which we multiplied by our own heat capacities. For 19 oxide and nitride films the median was 0.8 too, but that range was 0.5 to 1.6, and it predicted the changes between one laboratory's films no better than assuming none. In–Zn and In–Ga–Zn oxides read 0.45 to 0.75, and no oxide of Hf or Zr could be checked. Other temperatures are nearly unchecked, and the cold values can be much lower still, as Si₃N₄'s was at 100 K.", "at_300_k_w_per_m_k": 0.662, "along_x_y_and_z_at_300_k_w_per_m_k": [0.664, 0.64, 0.682], "by_temperature_w_per_m_k": {"100 K": 0.391, "150 K": 0.5, "200 K": 0.575, "250 K": 0.626, "300 K": 0.662, "400 K": 0.707, "500 K": 0.731, "600 K": 0.746}}, "dielectric_response": {"method": "Perturbation theory in r²SCAN+rVV10 by our DFT code, on a shifted 2×2×2 mesh, with the ions' part from the harmonic modes at Γ. One soft mode can dominate that part in a cell.", "known_error": "These weren't themselves checked against measurements. In 356 oxide cells both constants were a median 2% above those of a method in VASP, whose static constant erred by about 25% against measured oxides. That one was 1.6 to 1.8 times too high for five of nine films with much La or Zr, and only 0.4 to 0.6 of the four highest measured constants, those of Nb₂O₅, SrTa₂O₆, LaLuO₃ and a bismuth borate.", "electronic_dielectric_constant": 4.31, "static_dielectric_constant": 18.7, "mean_born_charges_e": {"In": 3.38, "O": -2.14, "W": 5.68}}, "notes_on_the_results": {"remarks": ["1 of the 6 melts showed Bragg peaks at first, and ended amorphous only when cooled again, faster."]}, "run_times": ["r²SCAN+rVV10 relaxation, perturbation theory with a field and Allen–Feldman sums in our DFT code (98 atoms): 578 s on 16 vCPUs (AMD EPYC)."]}